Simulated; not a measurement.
{"fragment": "MoO2Cl2", "formula": "MoO2Cl2", "covered_by": "H*, 20 in the cell, or 14.8 a nm²", "face": "Mo₃Si(110)", "about": "Part of a network of reactions for the thermal atomic layer deposition of Mo3Si on itself. The slab was cut from the crystal at rev-vdW-DF2's lattice (a = 4.891 Å), and is 6.7 Å thick, with its lowest 44% of atoms held and Si outermost. In rev-vdW-DF2 it had the lowest surface energy of 15 endings of 5 low-index faces that aren't polar, each in its smallest cell, at chemical potentials midway between those of the film's equilibria with its two neighbouring solids. In rev-vdW-DF2's tests of this slab with Cl, CO and an adatom, a finer k-mesh than the energies' moved an energy of adsorption by up to 0.008 eV (0.5%), a wider cell (where the site was the same) by 0.005 eV (0.3%), and more held layers by 0.05 eV (3.1%), where the percentages are of those energies' mean size.", "method": "Plane-wave PAW DFT in our DFT code. rev-vdW-DF2 made the structures and vibrations, from starts that learned potentials proposed, and r²SCAN+rVV10, optB88-vdW and RPBE are single points on those structures. optB88-vdW is close kin to rev-vdW-DF2, so their agreement shows little. RPBE has no dispersion, so it binds large fragments too weakly, to the slab and to each other. A star marks what is adsorbed. Energies are electronic, with no zero-point energy unless they say so. PET-MAD ran with D3 dispersion. The slab is Mo48Si24, with its lowest 32 atoms held, in a cell of 1.35 nm² by 25 Å, with a dipole correction. Its k-mesh is 2×2 shifted for structures and 3×3 shifted for energies, which are extrapolated from a Gaussian smearing of 0.2 eV. Each energy had a search for lower electronic states. rev-vdW-DF2's also tested for a magnet, and the other methods have spin only where it found one. In a bond or a structure the slab's atoms are marked (s) and the layer's (l), and z is from the slab's highest atom under the layer alone. Atoms count as bonded within 1.22 times the sum of their covalent radii plus 0.1 Å, and hollows of different stacking aren't told apart. Wavenumbers are with the slab held still, so by the reduced mass the stretch of a bond to one of its atoms is too low, by up to about half where that atom is much the lighter. The layer is held still too, so the stretch of a heavy atom's bond to one of its light atoms can be several times too low. The layer's copies are spectators, and whatever the equation names is added to them. Every structure has that same count, which stay whole on the slab but are arranged anew, and its energy is taken against the layer alone, as its own search arranged it, which needn't be the lowest way. What is added can squeeze the spectators into the rest of a small cell, which can cost more than on a wide face at this coverage. Only a metal atom that is added, bare or in a complex, may bond to spectators, and not if one of its ligands is their like. Any other bond to one counts as another species, and so as another step. Whether such a layer would form, or last at a process's temperature, isn't tested here.", "the_layer_alone_in_rev-vdW-DF2": {"copies_by_their_bonds": {"H to 1 Mo": 8, "H to 3 Mo": 7, "H to 1 Si": 4, "H to 1 Mo and 1 Si": 1}}, "known_errors": ["Against 9 binding energies of H, O and small molecules on Ru, Rh and Ir, derived from measurements, the mean absolute error was 0.33 eV (29% of the mean size) in rev-vdW-DF2, 0.49 (43%) in r²SCAN+rVV10, 0.33 (29%) in optB88-vdW and 0.29 (25%) in RPBE. In rev-vdW-DF2, all of them were too strong. RPBE's error is mostly that of NH₃ and two alkanes, which it binds too weakly or not at all. In rev-vdW-DF2, 7 differences between them of over 0.2 eV (0.61 on average) were 25% off, and 100% had the right sign. So rev-vdW-DF2 missed our pass mark (0.2 eV and 25%, with differences under 50% off and 85% right in sign). Trends between faces are barely tested. No measured case had a halogen, a precursor or a large ligand, or was on Mo or a compound.", "In all 26 whole reactions that were checked against tabulated enthalpies (of metal halides, carbonyls and RuO₄), all four methods put the way from the gaseous precursor to the film too far uphill, by a mean 1.6 to 1.9 eV a molecule (47% to 57% of the mean size). Their spread doesn't show this error, and how it's shared among the steps is unknown.", "That check is of clean faces. Among spectators only two values were checked, water's binding among O on Ru and CO's barrier to burning among O on Rh (with 0.44 of a layer, against the measured 0.5), and the mean absolute error was 0.18 eV (20% of the mean size) in rev-vdW-DF2, 0.33 (37%) in r²SCAN+rVV10, 0.18 (21%) in optB88-vdW and 0.27 (30%) in RPBE. These are too few for a pass.", "A lower arrangement may exist. A fragment that is no step's reactant has seldom had such a start.", "Of 161 random states and tops on covered faces, a search twice as long from another seed found one lower by over 0.1 eV for 29 (18%), by 1.12 eV at most, and only a higher one for 25. It found one for 1 of the 2 that had none.", "In 14 random cases with no spin in the narrower cells, VASP's r²SCAN+rVV10 gave the saddles' heights over their two ends within 0.008 eV of this program's on average (1.0% of their mean size), and 0.04 eV at worst."], "search": "The learned potential PET-MAD relaxed 56 starts, and then 48 changes to the lowest. The starts brought the free molecule down onto the layer or into a hole in it, or took its poses from the clean face, so a lower form may lie behind a barrier. Some were set aside, as it broke up (1 start). Another learned potential relaxed the lowest again. DFT relaxed 6 of the proposed structures.", "reaction": "MoO2Cl2(g) → MoO2Cl2*", "its_energy_eV": {"covered": {"rev-vdW-DF2": -2.37, "r²SCAN+rVV10": -2.95, "optB88-vdW": -2.24, "RPBE": -0.47, "range": "2.48 eV, 124% of their mean size (0.71 eV without RPBE)", "signs": "agree"}, "clean": {"rev-vdW-DF2": -2.97, "r²SCAN+rVV10": -3.19, "optB88-vdW": -2.95, "RPBE": -0.97}}, "rise_from_the_clean_face_eV": {"rev-vdW-DF2": 0.6, "r²SCAN+rVV10": 0.24, "optB88-vdW": 0.72, "RPBE": 0.5, "range": "0.48 eV, 93% of their mean size (0.48 eV without RPBE)", "signs": "agree"}, "entrance": "PET-MAD pressed the molecule through the layer onto the slab and lifted it off in several ways, and DFT relaxed only the highest point of the lowest one or two, with the height of its centre held and springs that keep its bonds from stretching far, which can raise it. A point whose layer then moved by over 0.8 Å is passed over, so the easiest way in may be lower. It lay 2.9 Å from the slab, and at -0.39 eV against the free molecule in rev-vdW-DF2. So no clear barrier over the gas was seen, but the potential may hide one further in. The layer moved by up to 0.5 Å in that relaxation, so a point further in may lie higher.", "in_rev-vdW-DF2": {"bonded": "Mo to 3 Mo and 1 Si; Cl to 1 Mo; O to 1 Mo and 1 Si (×2)", "bonded_on_the_clean_face": "Mo to 3 Mo and 3 Si; Cl to 1 Mo (×2); O to 1 Mo and 1 Si (×2)", "bonds_to_the_slab_Å": {"Mo1–Si(s)": [2.38], "Mo1–Mo(s)": [2.72, 2.91, 2.95], "Cl3–Mo(s)": [2.79], "O4–Si(s)": [1.67], "O4–Mo(s)": [2.27], "O5–Si(s)": [1.67], "O5–Mo(s)": [2.19]}, "own_bonds_Å": {"Mo1–Cl2": 2.34, "Mo1–Cl3": 2.6, "Mo1–O4": 2.04, "Mo1–O5": 2.08}, "bader_charge_e": -2.58, "bader_charges_e": {"Mo1": 1.16, "Cl2": -0.51, "Cl3": -0.55, "O4": -1.34, "O5": -1.34}, "work_function_eV": {"the_layer_alone": 5.22, "with_it": 5.34}, "wavenumbers_cm-1": "61 85 99 128 152 164 215 233 274 332 334 441 472 647 683", "to_the_nearest_spectators_Å": ["Cl3–H(l) 2.41", "O4–H(l) 2.60", "O5–H(l) 2.66"], "structure_Å": "Mo1 0.00 0.00 0.83; Cl2 1.70 -0.03 2.43; Cl3 -0.64 2.39 1.62; O4 -1.98 -0.48 0.93; O5 0.17 -2.07 0.88; Mo(s) -0.87 0.85 -1.85; Mo(s) 1.12 -0.54 -1.80; Mo(s) -1.26 -1.81 -0.76; Si(s) 1.25 1.71 -0.26; Mo(s) -0.52 3.57 -0.90; Si(s) -3.03 0.04 -0.26; Si(s) 1.06 -2.94 -0.22; H(l) -1.67 1.96 -0.51; H(l) -4.30 0.68 0.73; H(l) 2.15 -3.85 0.79"}, "doubts": ["Some of these results are doubtful; see the notes after them."], "notes_on_the_results": {"doubts": ["In rev-vdW-DF2 4 of 6 starts of MoO2Cl2* didn't stay as they were. The lowest of those bonded to a spectator, or changed or pushed off one, 0.68 eV below the given state, which may be short-lived.", "On PET-MAD 12 of 112 starts of MoO2Cl2* on the clean face broke up, so it may split as it lands. Its state is only the lowest that stayed whole."]}, "run_times": ["a search for a fragment's layers with the learned potential PET-MAD (104 atoms): 1,509 s on 16 vCPUs (AMD EPYC).", "anneals by molecular dynamics, and relaxations with a learned potential, and not DFT (92 atoms): 93 s on one shared H100.", "relaxations with a learned potential, and not DFT, 2 runs (92 to 97 atoms): 1 s each on one shared H100.", "rev-vdW-DF2 relaxation of a slab in our DFT code, 11 runs (92 to 97 atoms): 101 to 1,437 s each on 16 vCPUs (AMD EPYC, Intel Xeon).", "rev-vdW-DF2 single point on a slab in our DFT code, with a search for lower electronic states, 5 runs (92 to 97 atoms): 45 to 557 s each on 16 vCPUs (AMD EPYC, Intel Xeon).", "a search for a fragment's poses with the learned potential PET-MAD (77 atoms): 791 s on 16 vCPUs (AMD EPYC).", "a search for a fragment's poses among spectators with the learned potential PET-MAD (97 atoms): 874 s on 16 vCPUs (Intel Xeon).", "r²SCAN+rVV10 single point on a slab in our DFT code, with a search for lower electronic states, 3 runs (92 to 97 atoms): 268 to 319 s each on 16 vCPUs (Intel Xeon).", "optB88-vdW single point on a slab in our DFT code, with a search for lower electronic states, 3 runs (92 to 97 atoms): 46 to 59 s each on 16 vCPUs (AMD EPYC).", "RPBE single point on a slab in our DFT code, with a search for lower electronic states, 3 runs (92 to 97 atoms): 49 to 171 s each on 16 vCPUs (AMD EPYC, Intel Xeon).", "rev-vdW-DF2 force constants of an adsorbate by finite differences in our DFT code (97 atoms): 892 s on 16 vCPUs (Intel Xeon).", "rev-vdW-DF2 relaxation with a molecule's height held in our DFT code, with the learned potential PET-MAD choosing the steps, 2 runs (97 atoms): 170 to 293 s each on 16 vCPUs (AMD EPYC)."]}